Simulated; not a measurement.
{"film": "amorphous Al–Sn–Zn oxide (Al:Sn:Zn = 1:2:4)", "defect": "one H in an oxygen vacancy", "series": "Single H atoms in oxygen vacancies in amorphous Al–Sn–Zn oxide (Al:Sn:Zn = 1:2:4), from site to site", "method": "Plane-wave PAW DFT in our DFT code, at the one k-point (¼, ¼, ¼) and at the film's own fixed lattice. r²SCAN found the structures, with the middle of a smooth cutoff at 330 eV in the searches and then at 540 eV. HSE06, DD-PBE0 and HISS are single points at those structures, at 510 eV. DD-PBE0 has 1/ε∞ = 0.287 of exact exchange, by the film's calculated ε∞, and HISS is a double range-separated hybrid. An even number of electrons was relaxed without spin, and then tested for a lower magnetic state in r²SCAN, but in the hybrids only at saddles with a narrow gap. \"HSE06, relaxed\" is no single point, but has each structure converged again in HSE06. At each charge DFT relaxed starting structures about the site, and for a full shell that stayed there a learned potential proposed more. The lowest form at the site was taken, which needn't be the lowest in the cell. Where hops were searched, it then settled, step by step, into any lower minimum that it reaches with its electrons kept, either over less than 0.2 eV or, if that minimum is no hop away, by a way no higher than its lowest hop. Values are for the settled form unless they say otherwise. Only forms with the H on metal were searched, and a hydroxyl beside trapped electrons may lie lower, as one did by 1.1 eV in r²SCAN in a cell of amorphous SnO₂. Further electrons count as the defect's if a metal within 4.2 Å of the H has a good share of them, so their trap may be a new bond beside it. Some starts at −1 moved metals, an O or the H by 1 to 3 Å to make room for one, and how fast such a form arises is unknown. The learned potential followed up only the first round of those starts, and only where that gave a new or lower form. A formation energy has the Fermi level at the conduction edge, counts O from ½O₂ and H from ½H₂ at rest, and has Kumagai and Oba's correction for a charge's images. A level (q/q′) is the Fermi level at which those charges tie. Levels are counted from the same method's conduction edge in the perfect cell, with its atoms at rest, so a negative one is in the gap and a positive one in the band. That edge is at Γ, from a 2×2×2 mesh. Electrons that spread over more than a quarter of the atoms are the band's, and give no value. Atoms' shares and charges, lengths and harmonic wavenumbers are r²SCAN's. A free energy adds the ideal gas and three modes for each atom that comes or goes, and no other change in the film's vibrations or edges. To see whether the glass itself had relaxed, each full shell's form was undone, with any missing O put back in the best of up to 25 holes. A form one hop away wasn't, and may include such a gain. It's the end of one of the lowest few hops, and others may end lower. A metal counts as bonded to O and to H within 2.35 and 2.2 Å for Al, 2.6 and 2.35 Å for Sn and 2.5 and 2.25 Å for Zn. A bond to O is broken or made if it passes that by 0.15 Å on both sides. Coordinates are in Å from the O, the vacant site, the H or the middle of two H.", "film's_making": "The film is modelled by 6 cubic and periodic cells of 165 atoms, with no surface and no hydrogen of their own. They're fully oxidised (Al at +3, Sn at +4, Zn at +2), so no cation dopes them, and they have no carriers. A learned potential cooled each from a melt, at 30 K/ps from 1,900 to 700 K, at no pressure. Its cations began mixed at random, and cells so small can't show whether they would separate. r²SCAN relaxed the cells to zero pressure, though a cube keeps a shear stress, mostly of 1 to 2 GPa, and aged them: it put a vacancy (neutral, and +2) or a proton at each O, or a hydride beside each metal atom, relaxed, undid that and relaxed again, and kept forms that were over 0.04 eV lower with no O–O or metal–metal bond. A wider search can still find lower ones. A sputtered or ALD film isn't made so, and its structure may differ.", "known_errors": "A random sample of defects was repeated, across some tens of amorphous oxides of In or Sn with various other cations. At the same structures, 34 r²SCAN levels differed in VASP by 0.03 eV, and 70 formation energies by 0.05 (root mean squares; 2 and 4% of the gap). From each method's conduction edge, 136 levels lay on average 0.53 eV higher in r²SCAN than in the RPA with G₀W₀'s edge, and 0.38 higher in HSE06 (20 and 14% of G₀W₀'s gap). DD-PBE0's and HISS's differed from the RPA's by 2 and 4% of it (root mean squares), though their gaps are 19 and 23% wider. None of those was a one-electron level, or that of a hydroxyl's own search. The following tests are of the same methods in amorphous In–Ga–Zn oxides, and not in this film. At 34 sites r²SCAN's search was repeated with twice the effort and another seed. Of their 60 forms, 49 kept their energy within 0.05 eV. Seven came out lower, by up to 0.4 eV (about 30% of r²SCAN's gap), and four higher, by up to 0.75. Forms in five compositions were relaxed again in cells eight times as large, in r²SCAN at the lower cutoff and with no new search. Some bare vacancies then gave their electrons to the band, and fell by 0.4 to 1.5 eV (30% of r²SCAN's gap or more), so the small cell can hold forms that a film wouldn't. They were all three neutral ones whose filled level lay within 0.3 eV of the conduction edge, three of 13 from there to 0.7, and seven of nine at +1 within 0.6, but none of 13 deeper forms. With electrons kept at the defect, 39 levels moved by 0.05 eV (root mean square; 4% of that gap), and 81 formation energies by 0.06, but 20 others, in which more than five atoms move over 0.5 Å, by 0.18 (15%). Those tests were made before starts that rearrange the film were added at −1. With about twice the starts, that form's energy then stayed within 0.05 eV at 11 of 16 sites, fell at two, by up to 0.7 eV (about half of r²SCAN's gap), and rose at three, by up to 0.5. In cells eight times as large, 20 forms with two electrons trapped beside one H were relaxed again too. Five of the nine whose filled level lay over r²SCAN's conduction edge or within 0.3 eV of it gave them to the band, but none of 11 deeper ones. With their electrons kept, their levels moved by 0.05 eV (root mean square; 3% of r²SCAN's gap).", "lab_check": "Nothing that this method gives for defects in this film has been checked against measurements. Against six measured amorphous oxides with Sn or Mg, HSE06's gaps were on average 31% too narrow, and HISS's and DD-PBE0's 12 and 15% off (root mean squares). What follows is of the same method in oxides of In, Ga and Zn alone. We found no measured thermodynamic level or formation energy of this defect in an amorphous film, so those and their trends with composition are unchecked. In crystalline ZnO, r²SCAN makes H on an O site a shallow donor, as is observed. Five of hydrogen's harmonic wavenumbers in crystalline ZnO and In₂O₃ were 5.3% from measured ones in r²SCAN (root mean square, with the stretches' anharmonicity taken out), which just misses our bar of 5%. This defect's two were 8% low and 5% high. HSE06's gap of amorphous InGaZnO₄ is 21% under measured ones, and DD-PBE0's and HISS's are 8 to 9% over.", "cell": {"atoms": "Al10 Sn20 Zn40 O95", "side_Å": 12.66, "film's_density_g/cm³": 5.56}, "site": "cell 5, site 91 (Zn4), an O that was chosen at random, apart from its cell's others", "that_O_in_the_perfect_film": {"its_metals_(and_how_many_O_each_has)": "Zn at 1.90 Å (4 O), Zn at 1.96 Å (5 O), Zn at 1.98 Å (4 O), Zn at 2.01 Å (5 O)", "Bader_charge_e": -1.27, "electron's_potential_energy_over_the_mean_at_O_eV": 0.13, "atoms_within_3.5_Å_xyz": "O 0.00 0.00 0.00; Zn 0.57 1.81 0.09; Zn -0.65 -0.67 1.72; Zn -0.93 -0.33 -1.72; Zn 1.54 -1.24 -0.35; O 0.65 -1.51 -2.16; O 0.86 -2.00 1.79; O -2.48 0.23 1.51; O 0.26 2.32 -1.76; O 2.99 -0.52 0.87; Zn -2.94 -1.38 0.39; O -2.68 -1.17 -1.49; O -1.65 -2.67 1.22; O -0.87 3.22 0.76; O 2.11 2.58 0.88"}, "cell's_gap_eV": {"r²SCAN": 1.45, "HSE06": 2.59, "DD-PBE0": 3.66, "HISS": 3.51, "HSE06, relaxed": 2.63}, "calculated_static_permittivity_in_the_correction": 12.4, "charges": [{"charge": "+1", "starting_structures": "28", "hydrogen_is": "H on metal", "hydrogen": [{"nearest_O_Å": 2.557, "its_metals": "Zn at 1.60 Å (3 O), Zn at 1.79 Å (4 O), Zn at 2.12 Å (4 O)", "Bader_charge_e": -0.44}], "from_the_chosen_site_Å": 0.48, "film's_change": {"furthest_move": "Zn by 1.46 Å", "move_over_0.5_Å": "4 Zn and 1 O", "bonds_broken": "3 Zn–O", "bonds_made": "4 Zn–O"}, "atoms_within_3.5_Å_xyz": "H 0.00 0.00 0.00; Zn 0.38 1.51 -0.35; Zn -0.85 -0.88 1.30; Zn 1.38 -1.48 -0.63; O 0.75 -2.14 1.19; O 0.26 -1.72 -2.12; O -2.61 0.15 1.01; O 2.82 -0.58 0.45; O 0.09 2.11 -2.18; O -1.02 2.87 0.29; Zn -1.21 -0.76 -2.76; O 1.90 2.44 0.38; O -1.78 -2.68 0.76; Zn -3.09 -1.44 -0.13; O -0.90 -0.47 3.35", "H's_wavenumbers_cm⁻¹": [1723, 800, 532], "formation_energy_eV": {"r²SCAN": 2.78, "HSE06": 2.88, "DD-PBE0": 3.38, "HISS": 3.56, "HSE06, relaxed": 2.9}, "of_which_the_images'_correction_in_r²SCAN_eV": 0.08, "to_add_for_a_free_energy_eV": {"for its H, against 0.05 bar of H₂": {"100 °C": 0.3}, "note": "Those two gases can't be in equilibrium together. In H₂, water sets a far lower potential for O, which wasn't calculated."}}, {"charge": "0", "starting_structures": "10, of which 8 gave electrons to the conduction band", "hydrogen_is": "H on metal", "hydrogen": [{"nearest_O_Å": 2.676, "its_metals": "Zn at 1.60 Å (3 O), Zn at 1.73 Å (3 O)", "Bader_charge_e": -0.43}], "trapped_electrons": {"of_the_highest_filled_level": "Sn with 4 O has 25% (and gains 0.53 e), Zn with 3 O has 11% (and gains 0.17 e)", "closest_of_those_metals": "Sn–Zn at 2.73 Å, against 3.33 in the perfect film"}, "from_the_chosen_site_Å": 0.69, "film's_change": {"furthest_move": "O by 1.09 Å", "move_over_0.5_Å": "4 O, 3 Zn and 1 Sn", "bonds_broken": "2 Sn–O and 4 Zn–O", "bonds_made": "3 Zn–O"}, "trapped_electrons'_Kohn–Sham_level_eV": {"r²SCAN": -0.14, "HSE06": -0.78, "DD-PBE0": -1.75, "HISS": -1.42, "HSE06, relaxed": -0.82}, "formation_energy_eV": {"r²SCAN": 5.02, "HSE06": 4.98, "DD-PBE0": 5.05, "HISS": 5.39, "HSE06, relaxed": 4.95}}, {"charge": "−1", "starting_structures": "74, of which 40 gave electrons to the conduction band, 5 went to another place or bonding and 3 trapped their charge elsewhere in the film", "hydrogen_is": "H on metal", "hydrogen": [{"nearest_O_Å": 2.747, "its_metals": "Zn at 1.64 Å (3 O), Zn at 1.77 Å (4 O)", "Bader_charge_e": -0.46}], "trapped_electrons": {"of_the_highest_filled_level": "Sn with 5 O has 28% (and gains 0.97 e)"}, "from_the_chosen_site_Å": 0.75, "film's_change": {"furthest_move": "Zn by 1.05 Å", "move_over_0.5_Å": "3 Zn and 4 O", "bonds_broken": "1 Sn–O and 2 Zn–O", "bonds_made": "1 Sn–O and 5 Zn–O"}, "atoms_within_3.5_Å_xyz": "H 0.00 0.00 0.00; Zn 0.44 1.52 -0.45; Zn -0.72 -1.15 1.13; Zn 1.56 -1.77 -0.83; O 0.89 -2.39 1.01; O -2.68 -0.92 1.03; O 0.28 1.91 -2.36; O 0.46 -1.99 -2.31; O 2.97 -0.87 0.20; O 2.09 2.30 0.18; O -0.87 3.02 -0.02; O -0.53 -0.74 3.12; Zn -1.01 -1.08 -3.00; Zn 3.23 0.91 0.84; Zn -2.71 -2.10 -0.52", "H's_wavenumbers_cm⁻¹": [1621, 640, 541], "trapped_electrons'_Kohn–Sham_level_eV": {"r²SCAN": -0.07, "HSE06": -0.64, "DD-PBE0": -1.55, "HISS": -1.09, "HSE06, relaxed": -0.77}, "formation_energy_eV": {"r²SCAN": 4.31, "HSE06": 3.88, "DD-PBE0": 3.48, "HISS": 3.84, "HSE06, relaxed": 3.82}, "of_which_the_images'_correction_in_r²SCAN_eV": 0.07, "to_add_for_a_free_energy_eV": {"note": "Those two gases can't be in equilibrium together. In H₂, water sets a far lower potential for O, which wasn't calculated."}}], "level_(+1/−1)_from_the_conduction_edge_eV": {"r²SCAN": 0.76, "HSE06": 0.5, "DD-PBE0": 0.05, "HISS": 0.14, "HSE06, relaxed": 0.46}, "stable_charge_at_the_conduction_edge,_before_any_hop": {"r²SCAN": "+1", "HSE06": "+1", "DD-PBE0": "+1", "HISS": "+1", "HSE06, relaxed": "+1"}, "those_methods_agree_on_it": true, "formation_energy_of_this_site's_vacancy_with_no_H,_before_any_settling_elsewhere,_by_charge_eV": {"+2": {"r²SCAN": 3.09, "HSE06": 3.44, "DD-PBE0": 4.44, "HISS": 4.64, "HSE06, relaxed": 3.46}, "0": {"r²SCAN": 3.44, "HSE06": 3.23, "DD-PBE0": 3.28, "HISS": 3.52, "HSE06, relaxed": 3.22}}, "energy_of_filling_it_from_H₂,_for_each_H,_with_electrons_at_the_conduction_edge_eV": {"from charge 0 to +1": {"r²SCAN": -0.65, "HSE06": -0.35, "DD-PBE0": 0.1, "HISS": 0.04, "HSE06, relaxed": -0.32}, "from charge +2 to +1": {"r²SCAN": -0.31, "HSE06": -0.56, "DD-PBE0": -1.07, "HISS": -1.08, "HSE06, relaxed": -0.56}}, "notes": ["At charge +1, the film doesn't go back once the defect is undone, but in r²SCAN stays 0.06 eV over where it began.", "At charge 0, in r²SCAN, the highest filled level lies over the conduction edge or within 0.6 eV of it, so in a larger cell the band may take its electrons.", "At charge 0, the form given is a separate and much higher structure, and not the lowest charge's form with one electron fewer, so no level is taken from it.", "At charge −1, in r²SCAN, the highest filled level lies over the conduction edge or within 0.3 eV of it, so in a larger cell the band may take its electrons.", "At charge −1, a start whose charge was trapped further off, and so doesn't count as this defect's, lay 0.3 eV lower in the search."], "note_on_the_runs": "A run of rough relaxations has up to four, with the time of all and the steps of the longest.", "run_times": ["rough r²SCAN relaxations of a search, in our DFT code, 54 runs (165 atoms): 94 to 1,926 s each on 4 vCPUs (AMD EPYC, Intel Xeon).", "relaxations with a learned potential, and not DFT, 2 runs (165 atoms): 5 s each on one shared H100.", "r²SCAN relaxation and single point, in our DFT code, 5 runs (165 atoms): 231 to 637 s each on 8 vCPUs (AMD EPYC, Intel Xeon).", "single points in HSE06, DD-PBE0, HISS, with the search for lower states, in our DFT code, 4 runs (165 atoms): 38 to 127 s each on one H100.", "HSE06 relaxation and single point, in our DFT code, 4 runs (165 atoms): 22 to 54 s each on one H100.", "r²SCAN force constants by finite differences, in our DFT code, 3 runs (165 atoms): 265 to 445 s each on 8 vCPUs (Intel Xeon).", "the molecule O₂ in each method, in our DFT code (2 atoms): 88 s on one H200.", "the molecule H₂ in each method, in our DFT code (2 atoms): 43 s on one H200.", "single points in r²SCAN, HSE06, DD-PBE0, HISS, with the search for lower states, in our DFT code (165 atoms): 123 s on one H100.", "single points in HSE06, with the search for lower states, in our DFT code (165 atoms): 40 s on one H100."]}